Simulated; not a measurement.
{"material": "amorphous Si₆₅La₁₈Ti₁₁Zr₆ oxide", "nominal_atomic_percent": {"La": 6.19, "O": 65.64, "Si": 22.34, "Ti": 3.78, "Zr": 2.06}, "how_its_cells_were_made": "The learned potential PET-MAD-S 1.6 cooled 6 melts of about 98 atoms (starting temperature 3800 to 4400 K) at 83 to 96 K/ps, with its pressure corrected to DFT's, to 45% of their starting temperature, and then to 300 K in a few ps. VASP, in r²SCAN+rVV10 without spin, then relaxed each glass's atoms and volume at 0 K. Springs kept the hot anions from pairing. So fast a quench leaves more disorder than a real glass has, and the composition may really crystallise or unmix.", "cell": "Number 4 of 6. One cell's values scatter about the glass's.", "atoms_in_the_cell": {"La": 6, "O": 63, "Si": 22, "Ti": 3, "Zr": 2}, "structure": {"method": "A learned potential's quench, last relaxed in r²SCAN+rVV10 by our DFT code.", "cubic_cell_side_angstrom": 11.021, "positions_angstrom": {"La": [[1.13, 9.89, 5.16], [10.75, 2.86, 9.33], [7.54, 0.16, 7.93], [0.87, 8.86, 0.57], [4.24, 8.82, 8.33], [10.13, 2.13, 5.71]], "O": [[0.45, 10.31, 2.63], [6.64, 6.17, 7.24], [10.96, 5.08, 8.77], [3.75, 5.97, 2.76], [5.4, 10.1, 6.83], [1.3, 1.47, 3.82], [2.78, 9.72, 10.41], [6.65, 4.05, 3.23], [7.06, 5.88, 1.36], [9.08, 4.3, 2.18], [10.58, 6.33, 0.08], [8.47, 10.4, 3.0], [3.07, 9.81, 1.97], [10.9, 7.88, 9.22], [10.02, 10.95, 5.04], [6.33, 6.51, 9.86], [9.29, 2.76, 10.99], [7.47, 10.75, 5.43], [0.88, 4.04, 0.46], [8.06, 2.4, 4.77], [0.6, 5.77, 2.5], [10.5, 6.5, 4.61], [9.1, 9.72, 8.44], [5.07, 1.77, 6.07], [2.09, 6.53, 0.67], [3.24, 3.16, 4.78], [10.45, 1.92, 2.23], [8.72, 6.35, 9.02], [4.99, 4.36, 6.39], [3.04, 8.22, 3.94], [2.19, 2.82, 9.81], [6.95, 8.38, 0.67], [4.11, 6.66, 7.66], [9.9, 9.74, 0.4], [5.86, 1.47, 3.23], [2.52, 9.78, 7.16], [4.05, 1.73, 0.63], [3.41, 10.72, 4.47], [1.64, 1.01, 1.06], [5.14, 10.54, 0.55], [2.95, 2.97, 7.27], [6.68, 1.51, 9.77], [9.52, 7.9, 2.4], [4.77, 6.58, 5.14], [8.07, 6.19, 3.76], [8.85, 8.54, 4.84], [3.73, 4.56, 0.48], [7.53, 10.79, 0.56], [2.37, 3.37, 2.42], [0.63, 10.36, 8.94], [0.68, 3.95, 4.43], [7.12, 4.17, 8.94], [4.74, 3.0, 9.08], [6.27, 9.56, 9.4], [7.9, 2.06, 2.11], [5.41, 9.56, 3.5], [11.02, 8.85, 6.77], [9.32, 1.92, 7.74], [2.09, 6.05, 4.76], [3.05, 0.76, 8.71], [6.21, 3.33, 0.32], [4.7, 7.08, 0.66], [1.03, 0.9, 6.85]], "Si": [[3.49, 6.67, 4.19], [7.24, 5.78, 8.71], [0.66, 0.85, 2.38], [4.11, 3.05, 6.13], [6.44, 9.8, 10.93], [9.24, 7.29, 3.9], [10.59, 9.22, 8.25], [3.59, 6.01, 1.16], [9.27, 2.79, 1.54], [0.7, 5.58, 4.09], [6.22, 3.07, 9.74], [0.72, 5.54, 0.91], [1.79, 11.0, 7.92], [3.83, 9.57, 3.39], [6.29, 6.88, 0.39], [7.71, 5.1, 2.62], [3.3, 2.38, 8.73], [10.3, 6.36, 9.43], [5.1, 5.95, 6.65], [8.7, 10.16, 4.59], [1.94, 2.97, 3.89], [7.09, 2.49, 3.54]], "Ti": [[2.67, 3.08, 0.64], [3.28, 10.95, 0.54], [8.67, 9.38, 1.54]], "Zr": [[6.16, 1.44, 0.99], [5.42, 11.02, 5.12]]}}, "density": {"method": "The volume that VASP's r²SCAN+rVV10 gave after the learned potential's quench.", "known_error": "It was 4% from the measured density (root mean square) in 45 oxide glasses and dense films.", "g_per_cm3": 3.46}, "thermal_conductivity": {"method": "Calculated by the harmonic theory of Allen and Feldman, in r²SCAN+rVV10 without spin, by our plane-wave PAW DFT code. That relaxed the cell's atoms again at its volume, to 0.003 eV/Å, and found its force constants by perturbation theory, at 500 eV and Γ. They were interpolated to 4×4×4 wavevectors, with the long-ranged forces of the Born charges. A mode's diffusivity sums its couplings to the others by the heat flux, and we gave that sum's delta function a Gaussian's standard deviation of 1.4 meV, which is four spacings of the lower half of the modes. The modes have Bose–Einstein statistics, and the structure is frozen at every temperature. Anharmonicity, the long free paths of sound waves, any electrons' heat and a film's interfaces are left out.", "known_error": "It usually reads low, and it failed its check on films. For about 55 bulk oxide glasses at room temperature, it gave a median 0.8 of the measured value, and 0.65 to 1.1 for eight in ten. About a quarter of those were measured as diffusivities, which we multiplied by our own heat capacities. For 19 oxide and nitride films the median was 0.8 too, but that range was 0.5 to 1.6, and it predicted the changes between one laboratory's films no better than assuming none. In–Zn and In–Ga–Zn oxides read 0.45 to 0.75, and no oxide of Hf or Zr could be checked. Other temperatures are nearly unchecked, and the cold values can be much lower still, as Si₃N₄'s was at 100 K.", "at_300_k_w_per_m_k": 0.772, "along_x_y_and_z_at_300_k_w_per_m_k": [0.824, 0.821, 0.67], "by_temperature_w_per_m_k": {"100 K": 0.398, "150 K": 0.543, "200 K": 0.644, "250 K": 0.718, "300 K": 0.772, "400 K": 0.845, "500 K": 0.89, "600 K": 0.919}}, "dielectric_response": {"method": "Perturbation theory in r²SCAN+rVV10 by our DFT code, on a shifted 2×2×2 mesh, with the ions' part from the harmonic modes at Γ. One soft mode can dominate that part in a cell.", "known_error": "These weren't themselves checked against measurements. In 356 oxide cells both constants were a median 2% above those of a method in VASP, whose static constant erred by about 25% against measured oxides. That one was 1.6 to 1.8 times too high for five of nine films with much La or Zr, and only 0.4 to 0.6 of the four highest measured constants, those of Nb₂O₅, SrTa₂O₆, LaLuO₃ and a bismuth borate.", "electronic_dielectric_constant": 2.91, "static_dielectric_constant": 8.71, "mean_born_charges_e": {"La": 3.97, "O": -1.89, "Si": 3.34, "Ti": 4.19, "Zr": 4.62}}, "run_times": ["r²SCAN+rVV10 relaxation, perturbation theory with a field and Allen–Feldman sums in our DFT code (96 atoms): 446 s on 16 vCPUs (AMD EPYC)."]}